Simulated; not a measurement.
{"formula": "Cs2NbCl6", "space_group": "Fm-3m", "property": "band gap", "method": {"name": "HSE06, without phonons or spin–orbit coupling", "program": "dft", "known_error": "In our one test on a magnet of a 4d or 5d metal HSE06's gap was about 2 eV wider than the measured one, and in 44 magnetic insulators of 3d metals it missed by 0.7 eV on average."}, "notes": ["The least direct gap is taken within one spin.", "HSE06's band edges were sought on its k-mesh, at points where the ground state's bands lie at or near their edges, and where its own levels pointed to a narrower gap. So a place that symmetry doesn't fix is usually taken from those bands, and is only rough.", "An atomic sphere holds only a third to three quarters of a 4d or 5d ion's spin.", "Coordinates of k are in the reciprocal axes of the conventional cell.", "The remaining notes are on the crystal's structure and ground state.", "r²SCAN+rVV10 can choose the wrong magnetic order, or give one to a crystal that really has none."], "caution": "The crystal's structure or ground state is in some doubt; see the notes after the results.", "values": {"band_gap_eV": 1.59, "gap_type": "indirect", "valence_top_at": "near k = (0.89, 0.5, 0.06)", "conduction_bottom_at": "Γ", "least_direct_gap_eV": 1.7, "least_direct_gap_at": "near k = (0.62, 0.26, 0.26)", "sizes_of_the_largest_moments_within_atomic_spheres_μB": {"Nb": 0.64}}, "structure": {"cell": {"a": 10.224}, "sites": [["Cs", "8c", 0.25, 0.25, 0.25], ["Nb", "4a", 0, 0, 0], ["Cl", "24e", 0.2373, 0, 0]], "relaxed_in": "r²SCAN+rVV10", "starting_structure": "a calculated one, made by putting other elements into a structure from the Materials Project or the Crystallography Open Database and relaxing it with the learned potential PET-OMat"}, "ground_state": {"method": "r²SCAN+rVV10", "program": "dft", "energy_above_hull_meV_per_atom": 0, "band_gap_eV": 0.42, "magnetic_order": "ferromagnetic"}, "notes_on_the_results": {"notes": ["Both edges belong to the majority spin.", "The remaining notes are on the crystal's structure and ground state.", "A distortion to a lower symmetry strains the crystal by up to 0.7% and shifts atoms by up to 0.02 Å, which is averaged out in the structure that is given."]}, "run_times": {"this_property": ["HSE06 single point with band energies (9 atoms, 3×3×3 k-mesh, bands at 5 k-points, spin-polarised): 18 s on 16 vCPUs (Intel Xeon)."]}}